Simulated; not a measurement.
{"conductor": "Ru (hcp)", "grain_boundary": "asymmetric 70° boundary (10 -6 -4 1)/(8 -6 -2 -9)", "guest": "O", "series": ["One O atom in each repeat of the asymmetric 70° boundary (10 -6 -4 1)/(8 -6 -2 -9) of Ru (hcp)"], "method_of_the_energies": "Plane-wave PAW DFT in our DFT code, at 0 K, without vibrations or spin–orbit coupling. The periodic cell has 238 atoms, and two boundaries about 16 Å apart, which an inversion makes alike. r²SCAN relaxed its atoms (to 0.015 eV/Å, on a coarser mesh, and without the program's test for saddles) and its third vector. The energies are single points on a mesh of 20 k-points in the whole zone, in a single layer along the normal, with a Gaussian smearing of 0.15 eV extrapolated to none, and with the search for lower electronic states on. Those in PBEsol and RPBE are on r²SCAN's structures, scaled evenly to each method's own bulk volume. The plane waves fade out smoothly around 540 eV in r²SCAN, 510 eV in PBEsol and 510 eV in RPBE. The segregation energy is the cost of moving the guest to the boundary from the perfect crystal, so a negative one favours the boundary. In the perfect crystal the guest has the lowest of 3 forms that r²SCAN relaxed, in holes that a learned potential proposed or in an atom's place. That cell is fixed, and has 144 sites and 66 k-points. Any of the host's atoms that are gained or lost count at the bulk's energy. The clean boundary has the same cutoffs and k-points.", "method_of_the_resistance": "Landauer transmission at zero bias between two semi-infinite perfect crystals, from plane-wave PAW DFT in our DFT code, in r²SCAN, PBEsol and LAK (the meta-GGA of Lebeda, Aschebrock and Kümmel), all on one structure. The junction's potential comes from a slab of 344 atoms, with about 15 Å or more of each crystal, k-points that span 38 Å or more, a Gaussian smearing of 0.1 eV and no search for lower electronic states. Each crystal's potential comes from a bulk run of its own. The plane waves fade out smoothly around 540 eV in r²SCAN, 510 eV in PBEsol and 570 eV in LAK. The conductance per area, G, is averaged over the electrons' energies at 300 K, with the atoms at rest, and is summed over 52 inequivalent k-points in r²SCAN, on a fixed mesh of 10×10. With G₁ and G₂ the perfect crystals' ballistic conductances, the specific resistance is 1/G − (1/G₁ + 1/G₂)/2, a formula that takes the arriving electrons' directions to be randomised. 1 fΩ m² is 10⁻¹⁵ Ω m². The junction is one boundary of the periodic cell, cut midway to the next on each side, and not relaxed again. The program's second, refined self-consistent run was left out.", "structure_found_by": "The clean boundary is the lowest that r²SCAN relaxed after a search on learned potentials. The learned potential PET-MAD relaxed one O atom in each of 152 of the boundary's holes, which gave 137 unlike sites that lie within 4 Å of its plane and beside a disturbed atom. This series takes that potential's three lowest, and others spread evenly over its ranks. This one was number 3 from the lowest, and r²SCAN relaxed it, with no annealing. The guests repeat with the cell.", "tests": "For three lone O and C atoms at such boundaries in Ru and Cu, finer meshes at the boundary changed the segregation energy by at most 0.025 eV (2.5%). A finer sum over k-points, with 15 Å of each crystal in place of 11, changed the added resistance by at most 3% of itself. Thicker grains weren't tested with a guest. Without one, grains about 1.7 times as thick changed the resistance by 7% in MoSi2, by 4% in Cu and by under 2% in seven other conductors. On 15 ordered grain boundaries in 11 conductors, 25 Å of each crystal in the slab changed the resistance by at most 0.5%. As a second code, SIESTA with TBtrans repeated 21 of our smaller general boundaries and faults in PBEsol, on the same structures and by the same formula. Of those, 9 had guests, and all were drawn at random. Our DFT code's whole resistance differed from SIESTA's by a median 0.9%, and by at most 19%.", "lab_check": "We found no usable measurement of what a known amount of an impurity adds to a boundary's resistance. On elemental metals' clean boundaries this method missed its lab check, as in earlier studies, since real polycrystals resisted up to several times as much. These energies haven't been compared with measurements.", "geometry": {"chosen": "At random, from the boundaries with unlike planes on the two sides that fit a small periodic cell, are turned by over 15° and lie over 10° from a symmetric one. It stands for a general boundary, but isn't a draw from a real film's.", "lower grain": {"plane": "(10 -6 -4 1)", "along_x": "[0 -1 1 -2]"}, "upper grain": {"plane": "(8 -6 -2 -9)", "along_x": "[-2 -5 7 0]"}, "disorientation_deg": 70, "that_smallest_equivalent_rotation's_axis_from_the_boundary's_normal_deg": 36, "largest_strain_of_either_grain_in_the_plane_percent": 0.14, "r²SCAN_lattice_constants_A": [2.704, 2.704, 4.262]}, "guests_per_nm2": 0.99, "segregation_energy_eV": {"r²SCAN": -2.45, "PBEsol": -2.52, "RPBE": -2.29}, "resistance": {"r²SCAN": {"specific_resistance_fOhm_m2": 0.77, "conductance_per_fOhm_m2": 0.7126, "perfect_crystal's_ballistic_conductance_per_fOhm_m2": {"lower grain": 1.48, "upper grain": 1.69}, "percent_of_channels_reflected": {"lower grain": 51.9, "upper grain": 57.7}, "percent_that_must_reflect_for_want_of_a_channel_at_the_same_wavevector_of_this_cell": {"lower grain": 0.0, "upper grain": 12.0}, "change_in_the_resistance_on_every_other_k_point_percent": 0.5}, "PBEsol": {"specific_resistance_fOhm_m2": 0.77, "conductance_per_fOhm_m2": 0.7109, "perfect_crystal's_ballistic_conductance_per_fOhm_m2": {"lower grain": 1.48, "upper grain": 1.68}, "percent_of_channels_reflected": {"lower grain": 51.8, "upper grain": 57.7}, "percent_that_must_reflect_for_want_of_a_channel_at_the_same_wavevector_of_this_cell": {"lower grain": 0.0, "upper grain": 13.0}, "change_in_the_resistance_on_every_other_k_point_percent": 0.2}, "LAK": {"specific_resistance_fOhm_m2": 0.779, "conductance_per_fOhm_m2": 0.7084, "perfect_crystal's_ballistic_conductance_per_fOhm_m2": {"lower grain": 1.48, "upper grain": 1.69}, "percent_of_channels_reflected": {"lower grain": 52.3, "upper grain": 58.0}, "percent_that_must_reflect_for_want_of_a_channel_at_the_same_wavevector_of_this_cell": {"lower grain": 0.0, "upper grain": 12.0}, "change_in_the_resistance_on_every_other_k_point_percent": 0.4}}, "its_range_across_methods_as_percent_of_their_mean": 1.2, "resistivity_that_one_such_boundary_across_a_line_every_10_nm_would_add_uOhm_cm": {"r²SCAN": 7.7, "PBEsol": 7.7, "LAK": 7.79}, "the_clean_boundary": {"r²SCAN_energy_J_m2": 2.21, "specific_resistance_fOhm_m2": {"r²SCAN": 0.76, "PBEsol": 0.763, "LAK": 0.765}}, "added_resistance": {"fOhm_m2": {"r²SCAN": 0.01, "PBEsol": 0.007, "LAK": 0.013}, "as_percent_of_the_clean": {"r²SCAN": 1.3, "PBEsol": 0.9, "LAK": 1.8}, "agreement": "It's within our margin of 1.5% in some of the methods.", "fOhm_m2_on_every_other_k_point": {"r²SCAN": 0.011, "PBEsol": 0.009, "LAK": 0.014}}, "the_boundary": {"about": "In r²SCAN, against the perfect crystal with as many atoms. An atom is disturbed if its dozen or so nearest neighbours lie, as a root mean square, over 0.26 Å from their places on either side. Those counts, the distances and the holes are of the host's atoms alone. A guest's neighbours reach to 1.25 times its shortest bond to another element, allowing for the atoms' sizes.", "guests": [{"height_over_the_boundary's_plane_A": 0.2, "neighbours_A": [["Ru", 2.0], ["Ru", 2.01], ["Ru", 2.03], ["Ru", 2.1]], "Voronoi_volume_A3": 11.5, "Bader_charge_e": -0.97}], "the_guest_in_the_bulk": {"sort": "an added atom", "neighbours_A": [["Ru", 1.88], ["Ru", 1.91], ["Ru", 1.91], ["Ru", 1.91]], "Voronoi_volume_A3": 9.9, "Bader_charge_e": -0.98}, "farthest_that_a_host_atom_moved_A": 0.23, "with_the_guests": {"repeat's_area_A2": 100.7, "excess_volume_A3_per_A2": 0.36, "disturbed_atoms_per_nm2": 38.7, "thickness_of_their_layer_A": 7.0, "change_in_pairs_within_3.24_A_per_nm2": {"Ru–Ru": -19.9}, "shortest_distances_A": {"Ru–Ru": {"here": 2.4, "in_the_bulk": 2.64}}, "roomiest_hole's_distance_to_its_atoms_A": {"here": 2.15, "in_the_bulk": 1.89}}, "clean": {"repeat's_area_A2": 100.7, "excess_volume_A3_per_A2": 0.29, "disturbed_atoms_per_nm2": 38.7, "thickness_of_their_layer_A": 6.9, "change_in_pairs_within_3.24_A_per_nm2": {"Ru–Ru": -16.9}, "shortest_distances_A": {"Ru–Ru": {"here": 2.39, "in_the_bulk": 2.64}}, "roomiest_hole's_distance_to_its_atoms_A": {"here": 2.11, "in_the_bulk": 1.89}}}, "structure": {"repeat_in_the_plane_A": [[9.7382, 0.0, 0.0], [4.1066, 10.3436, 0.0]], "lower_crystal": {"fills_the_heights_below_A": -0.134, "vectors_A": [[-9.7382, 0.0, 0.0], [-4.1066, -10.3436, 0.0], [-3.7427, -2.0334, 0.2681]], "atoms_A": [["Ru", 5.054, 1.687, -1.586], ["Ru", 3.558, 0.169, -0.022]]}, "atoms_between_A": [["Ru", 3.566, 0.167, -0.011], ["Ru", 10.279, 10.177, 0.011], ["Ru", 3.908, 8.486, 0.287], ["Ru", 6.545, 8.135, 0.322], ["Ru", 9.914, 6.442, 0.536], ["Ru", 2.8, 6.113, 0.563], ["Ru", 6.176, 4.416, 0.78], ["Ru", 8.796, 4.068, 0.803], ["Ru", 2.449, 2.379, 1.027], ["Ru", 5.065, 2.046, 1.082], ["Ru", 8.414, 0.349, 1.305], ["Ru", 1.318, 0.014, 1.349], ["Ru", 8.787, 8.665, 1.61], ["Ru", 11.4, 8.316, 1.666], ["Ru", 5.031, 6.623, 1.882], ["Ru", 7.656, 6.279, 1.926], ["Ru", 11.054, 4.586, 2.098], ["Ru", 3.928, 4.257, 2.143], ["Ru", 9.944, 2.194, 2.395], ["Ru", 7.314, 2.558, 2.41], ["Ru", 3.552, 0.506, 2.664], ["Ru", 6.17, 0.195, 2.689], ["Ru", 3.92, 8.855, 2.919], ["Ru", 6.507, 8.489, 2.987], ["Ru", 9.93, 6.796, 3.239], ["Ru", 2.802, 6.492, 3.269], ["Ru", 8.813, 4.41, 3.446], ["Ru", 6.174, 4.769, 3.495], ["Ru", 2.446, 2.7, 3.732], ["Ru", 5.059, 2.391, 3.739], ["Ru", 8.424, 0.689, 3.921], ["Ru", 1.34, 0.348, 4.011], ["Ru", 8.842, 8.999, 4.235], ["Ru", 11.406, 8.691, 4.385], ["Ru", 7.622, 6.651, 4.55], ["Ru", 5.026, 7.055, 4.648], ["Ru", 11.002, 4.879, 4.761], ["Ru", 3.93, 4.642, 4.77], ["Ru", 9.949, 2.509, 4.998], ["Ru", 7.283, 2.942, 5.074], ["Ru", 6.219, 0.576, 5.319], ["Ru", 3.567, 0.813, 5.359], ["Ru", 12.309, 6.737, 5.932], ["Ru", 9.782, 7.17, 5.953], ["Ru", 8.749, 4.842, 5.993], ["Ru", 7.028, 8.697, 6.049], ["Ru", 6.134, 5.23, 6.255], ["Ru", 4.96, 2.843, 6.282], ["Ru", 8.676, 0.192, 6.438], ["Ru", 2.312, 2.868, 6.546], ["Ru", 1.382, 0.302, 6.611], ["Ru", 4.384, 8.396, 6.727], ["O", 10.211, 10.168, 7.169], ["Ru", 3.66, 4.961, 7.213], ["Ru", 9.443, 2.463, 7.378], ["Ru", 11.467, 8.591, 7.414], ["Ru", 10.77, 4.956, 7.466], ["Ru", 6.856, 1.71, 7.7], ["Ru", 7.713, 6.866, 7.845], ["Ru", 7.936, 4.309, 8.192], ["Ru", 8.736, 9.279, 8.206], ["Ru", 4.167, 1.612, 8.268], ["Ru", 5.117, 6.57, 8.526], ["Ru", 6.204, 8.944, 8.587], ["Ru", 5.478, 3.909, 8.61], ["Ru", 1.597, 1.316, 8.826], ["Ru", 12.14, 6.288, 9.07], ["Ru", 2.719, 3.609, 9.117], ["Ru", 8.774, 0.874, 9.3], ["Ru", 3.53, 8.596, 9.331], ["Ru", 9.504, 5.872, 9.576], ["Ru", 9.909, 3.269, 9.718], ["Ru", 10.657, 8.279, 9.877], ["Ru", 6.116, 0.52, 9.892], ["Ru", 6.876, 5.511, 10.153], ["Ru", 7.269, 2.822, 10.203], ["Ru", 3.507, 0.095, 10.348], ["Ru", 8.012, 7.873, 10.357], ["Ru", 4.275, 5.149, 10.627], ["Ru", 4.63, 2.501, 10.721], ["Ru", 5.02, 10.12, 10.878], ["Ru", 5.396, 7.526, 10.948], ["Ru", 11.409, 4.791, 11.209], ["Ru", 2.036, 2.141, 11.288], ["Ru", 12.124, 9.74, 11.453], ["Ru", 12.521, 7.155, 11.498], ["Ru", 8.77, 4.405, 11.738], ["Ru", 9.151, 1.758, 11.776], ["Ru", 9.488, 9.371, 11.988], ["Ru", 9.887, 6.774, 12.018], ["Ru", 6.151, 4.028, 12.278], ["Ru", 6.508, 1.386, 12.309], ["Ru", 6.889, 9.007, 12.51], ["Ru", 7.27, 6.406, 12.579], ["Ru", 3.529, 3.661, 12.806], ["Ru", 3.896, 1.037, 12.847], ["Ru", 4.266, 8.654, 13.068], ["Ru", 4.648, 6.04, 13.096], ["Ru", 10.636, 3.294, 13.341], ["Ru", 1.276, 0.668, 13.374], ["Ru", 11.382, 8.284, 13.597], ["Ru", 11.763, 5.671, 13.649], ["Ru", 8.015, 2.914, 13.865], ["Ru", 8.396, 0.296, 13.918], ["Ru", 8.763, 7.907, 14.139], ["Ru", 9.142, 5.301, 14.184], ["Ru", 5.396, 2.554, 14.412], ["Ru", 9.879, 10.275, 14.451], ["Ru", 6.14, 7.548, 14.673], ["Ru", 6.517, 4.931, 14.714], ["Ru", 2.775, 2.182, 14.941], ["Ru", 7.26, 9.905, 14.983], ["Ru", 3.523, 7.172, 15.203], ["Ru", 3.898, 4.561, 15.254], ["Ru", 9.892, 1.815, 15.478], ["Ru", 4.638, 9.545, 15.524], ["Ru", 10.635, 6.807, 15.743], ["Ru", 11.013, 4.193, 15.786], ["Ru", 7.271, 1.449, 16.018], ["Ru", 11.754, 9.175, 16.061]], "upper_crystal": {"fills_the_heights_above_A": 16.168, "vectors_A": [[-9.7382, 0.0, 0.0], [-4.1066, -10.3436, 0.0], [0.7426, 4.988, 0.2679]], "atoms_A": [["Ru", 8.013, 6.437, 16.28], ["Ru", 8.391, 3.82, 16.324]]}}, "run_times": ["relaxations of the guest in the boundary's holes, on the learned potential PET-MAD (238 atoms): 637 s on 32 vCPUs (AMD EPYC).", "r²SCAN relaxation of the boundary with its guest, in our DFT code (238 atoms): 24 s on one H200.", "r²SCAN single points of the grains' perfect crystals, in our DFT code, 2 runs (2 atoms): 10 to 12 s each on one H200.", "r²SCAN relaxation of the clean boundary, in our DFT code (236 atoms): 16 s on one H200.", "relaxations of the guest in the perfect crystal's holes, on the learned potential PET-MAD (145 atoms): 95 s on 16 vCPUs (Intel Xeon).", "r²SCAN relaxation of the guest in the perfect crystal, in our DFT code, 3 runs (144 to 145 atoms): 184 to 344 s each on 16 vCPUs (AMD EPYC).", "r²SCAN single point of the perfect supercell, in our DFT code (144 atoms): 56 s on 16 vCPUs (AMD EPYC).", "r²SCAN single point of the guest in the perfect crystal, in our DFT code (145 atoms): 90 s on one H200.", "r²SCAN single point of the perfect supercell, in our DFT code (144 atoms): 72 s on one H200.", "PBEsol relaxation of the bulk, in our DFT code (2 atoms): 8 s on 16 vCPUs (AMD EPYC).", "PBEsol single point of the guest in the perfect crystal, in our DFT code (145 atoms): 56 s on one H200.", "PBEsol single point of the perfect supercell, in our DFT code (144 atoms): 40 s on one H200.", "RPBE relaxation of the bulk, in our DFT code (2 atoms): 9 s on 16 vCPUs (AMD EPYC).", "RPBE single point of the guest in the perfect crystal, in our DFT code (145 atoms): 57 s on one H200.", "RPBE single point of the perfect supercell, in our DFT code (144 atoms): 44 s on one H200.", "r²SCAN single point of the bicrystal with its guests, in our DFT code (238 atoms): 96 s on one H100.", "PBEsol single point of the bicrystal with its guests, in our DFT code (238 atoms): 53 s on one H100.", "PBEsol single points of the grains' perfect crystals, in our DFT code (2 atoms): 13 s on one H200.", "RPBE single point of the bicrystal with its guests, in our DFT code (238 atoms): 53 s on one H200.", "RPBE single points of the grains' perfect crystals, in our DFT code (2 atoms): 9 s on one H200.", "r²SCAN single point of the bicrystal, in our DFT code (236 atoms): 90 s on one H200.", "PBEsol single point of the bicrystal, in our DFT code (236 atoms): 50 s on one H200.", "RPBE single point of the bicrystal, in our DFT code (236 atoms): 46 s on one H200.", "r²SCAN transmission in our DFT code, 2 runs (343 to 344 atoms): 297 to 315 s each on one H200.", "PBEsol transmission in our DFT code, 2 runs (343 to 344 atoms): 279 to 294 s each on one H200.", "LAK transmission in our DFT code, 2 runs (343 to 344 atoms): 324 to 325 s each on one H200.", "r²SCAN relaxation of the boundary with its guests taken out again, in our DFT code (236 atoms): 24 s on one H200."]}